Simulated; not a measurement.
{"formula": "Mg3Cr2Si3O12", "space_group": "Ia-3d", "property": "band gap and magnetic moments under pressure", "method": {"name": "r²SCAN+U (U = 1 eV on Cr), from cells of slightly less and more volume with the shape and atoms relaxed, at 0 K", "program": "dft", "known_error": "In our tests of r²SCAN on nine mostly stiff crystals without moments, the gap's dE/d ln V was on average 1.0 eV from the measured one and its dE/dP 7 meV per GPa, though a soft crystal's error per GPa can be many times that, and those tests say nothing of a magnet's slopes."}, "notes": ["The remaining notes are on the crystal's structure and ground state.", "In our tests on oxides, the gap in r²SCAN with a U missed measured ones by 0.5 eV on average, and was about as often too wide as too narrow.", "r²SCAN+U can choose the wrong magnetic order, or give one to a crystal that really has none."], "caution": "The crystal's structure or ground state is in some doubt; see the notes after the results.", "structure": {"cell": {"a": 11.609}, "sites": [["Mg", "24c", 0.125, 0, 0.25], ["Cr", "16a", 0, 0, 0], ["Si", "24d", 0.375, 0, 0.25], ["O", "96h", 0.0338, 0.0541, 0.657]], "relaxed_in": "r²SCAN+U (U = 1 eV on Cr)", "starting_structure": "a calculated one from the Materials Project"}, "values": {"gap_slope_with_pressure_meV_per_GPa": 14.2, "gap_slope_with_log_volume_eV": -2.36, "least_direct_gap_slope_with_log_volume_eV": -2.18, "log_moment_slope_with_log_volume": 0.08, "hydrostatic_bulk_modulus_GPa": 166}, "ground_state": {"method": "r²SCAN+U", "program": "dft", "energy_above_hull_meV_per_atom": 49, "band_gap_eV": 4.0, "magnetic_order": "antiferromagnetic", "kind_of_order_is_decided_in_this_method": false}, "notes_on_the_results": {"notes": ["With 2% less and more volume (steps of 0.02 in ln V), and the shape and atoms relaxed, in the same magnetic order, the pressure changes by +3.46 and −3.18 GPa, which is a bulk modulus of 166 GPa.", "The r²SCAN+U gap changes by +46 meV when squeezed and by −48 meV when stretched, so dE/d ln V is −2.36 eV and dE/dP is 14.2 meV per GPa.", "The least direct gap changes by +43 meV when squeezed and by −44 meV when stretched, so its dE/d ln V is −2.18 eV and its dE/dP is 13.1 meV per GPa.", "The integral of the spin density's size, which is 0.32 μB per atom, changes by −0.15% when squeezed and by +0.16% when stretched, so d ln m/d ln V is 0.08.", "The remaining notes are on the crystal's structure and ground state.", "The magnetic order is undecided, since the lowest states are too close to rank with confidence.", "The gap depends on the order: in r²SCAN+U and on the same k-points, another state, with a net moment of 1.5 μB per formula unit, has a gap that is 0.15 eV narrower."]}, "run_times": {"this_property": ["r²SCAN+U relaxation in a fixed cell, 3 runs (80 atoms, 4×4×4 k-mesh, spin-polarised): from 45 s (2 steps) to 76 s (4 steps) on 16 vCPUs (AMD EPYC), summing to 3.2 min.", "r²SCAN+U single point with band energies, 3 runs (80 atoms, 4×4×4 k-mesh, bands at 18 k-points, spin-polarised): 44 to 52 s each on 16 vCPUs (AMD EPYC), summing to 2.5 min.", "Together these used 90 vCPU-minutes."]}}